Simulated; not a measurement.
{"formula": "Ti2AuAl", "space_group": "P4/mmm", "property": "Mössbauer parameters", "of": {"nucleus": "197Au"}, "method": {"name": "r²SCAN", "program": "dft", "known_error": "Those of linear gold(I) were 11 to 38% too small, and those of square-planar gold(III) up to 1.9 mm/s off, most of all where the measured one is near zero. These runs use the DFT code's usual PAW data, as the ground state did."}, "notes": ["The hyperfine field rests on the calculated magnetic order, leaves out its orbital and dipolar parts, which can be as large, and isn't given as a value. It has hardly been tested at this nucleus, and may be several times off.", "Spin–orbit coupling is left out, which can move the gradients at and beside Au. In our tests it moved some heavy elements' by next to nothing, and Bi's in Bi₂Se₃ by over half.", "The gradients are those of the magnetic state, whose order, uneven filling of the orbitals or slight distortion can give a site a gradient or an asymmetry that the structure's symmetry forbids.", "The line was fitted to shifts from −1.47 to +2.45 mm/s, so one outside that range may be further off.", "The remaining notes are on the crystal's structure and ground state.", "r²SCAN can give a metal moments that are too large, or that the real one lacks, and can choose the wrong order."], "caution": "The crystal's structure or ground state is in some doubt; see the notes after the results.", "structure": {"cell": {"a": 3.929, "c": 4.231}, "sites": [["Ti", "2e", 0, 0.5, 0.5], ["Au", "1a", 0, 0, 0], ["Al", "1c", 0.5, 0.5, 0]], "relaxed_in": "r²SCAN", "starting_structure": "a calculated one from the Open Quantum Materials Database"}, "values": {"sites": {"Au": {"isomer_shift_mm_per_s": null, "quadrupole_splitting_mm_per_s": -2.91, "Vzz_1e21_V_per_m2": -27.4, "asymmetry": 0, "Vzz_axis": "along c", "contact_hyperfine_field_T": null}}}, "ground_state": {"method": "r²SCAN", "program": "dft", "energy_above_hull_meV_per_atom": 0, "magnetic_order": "ferromagnetic", "kind_of_order_is_decided_in_this_method": false}, "notes_on_the_results": {"notes": ["The parameters are for atoms at rest. Velocities are for the γ ray of 77.3 keV. The splitting has the sign of eQVzz, for the ground level's tabulated quadrupole moment Q of +547 mb (Stone, IAEA, INDC(NDS)-0833, 2021).", "At Au the isomer shift comes out as +4.67 mm/s.", "At Au the calculation gives a contact hyperfine field of −54.6 T, counted as positive along the crystal's net spin moment.", "By Löwdin's projections in the DFT code, Au's d orbitals hold 9.49 electrons, and dxy + dx²−y² − (dxz + dyz)/2 − dz² is +0.02, with z along the axis of Vzz. These counts move charge from anions to cations, so they compare only between sites with like neighbours, and to about 0.03 electron. A positive imbalance makes Vzz more positive, but uneven p orbitals, which aren't counted, often outweigh it.", "The isomer shift is against a source in Pt, from the density at the nucleus by a straight line that is fitted to the measured shifts of 12 sites. It misses those by nearly a fifth of their range, so the shift isn't given as a value.", "The remaining notes are on the crystal's structure and ground state.", "The magnetic order is undecided, since the lowest states are too close to rank with confidence."]}, "run_times": {"this_property": ["r²SCAN single point with electric field gradients (4 atoms, 14,896 k-points, spin-polarised): 78 s on 16 vCPUs (Intel Xeon).", "r²SCAN single point with electric field gradients on a coarser k-mesh as a check (4 atoms, 5,850 k-points, spin-polarised): 86 s on 4 vCPUs (Intel Xeon).", "r²SCAN single point (4 atoms, 3,456 k-points, spin-polarised): 57 s on 4 vCPUs (AMD EPYC).", "Together these used 30 vCPU-minutes."]}}